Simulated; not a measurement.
{"formula": "CrMn2FeN", "space_group": "P4/mmm", "property": "orbital make-up of the electronic states", "method": {"name": "r²SCAN, with Löwdin's projections of the states", "program": "our DFT code", "known_error": "In our tests on 61 crystals, our DFT code and VASP agreed within 0.05 eV on a centre and 1 point on a share nine times in ten, but another choice of orbitals often changes a share by 10 to 60% of itself, and typically moves a centre by 0.1 eV, or by 0.3 for an early metal's d and 0.7 for a metal's p."}, "notes": ["Our DFT code projects the states on free atoms' orbitals, made orthogonal by Löwdin's method, and our own script averages over energy, so counts and shares are approximate.", "A shell's centre is the mean energy of the middle 80% of its filled states, over all its element's atoms, and its marks are the means around their 10% and 90% points. Its count includes its share of the bonds, so a formally empty shell has one too.", "What a shell has below the lowest energy that is counted, as in the 2s bands of N, O and F, is left out, so its count can be short.", "Energies are from the Fermi level, and states are counted down to −12 eV. A shell may have gaps between its marks, so its centre is a mean and needn't be a level. Weight in a distant band can pull a mark far out, and the centre too.", "Densities of states are of both spins, and are converged to about 5%, except beside narrow peaks and in dips. Those at the Fermi level are averaged over about 0.1 eV, so beside a steep edge they take in its tail.", "The rest of the states lies in shells that aren't named, such as most elements' outer s, or in no orbital, as between the atoms. Most metals' empty p shells aren't projected on, so their neighbours' counts and shares take in part of that weight.", "The remaining notes are on the crystal's structure and ground state.", "r²SCAN can give a metal moments that are too large, or that the real one lacks, and can choose the wrong order.", "r²SCAN puts the magnetic metals Cr, Fe and Co too low in energy beside many of their compounds, so this crystal's energy above the hull may be too high."], "structure": {"cell": {"a": 3.949, "c": 3.868}, "sites": [["Cr", "1a", 0, 0, 0], ["Mn", "2e", 0, 0.5, 0.5], ["Fe", "1c", 0.5, 0.5, 0], ["N", "1b", 0, 0, 0.5]], "relaxed_in": "r²SCAN", "starting_structure": "a calculated one from the Alexandria database"}, "values": {"filled_shells": {"Cr 3d": {"electrons_per_atom": 4.8, "centre_eV": -2.64, "lower_mark_eV": -5.7, "upper_mark_eV": -0.7}, "Mn 3d": {"electrons_per_atom": 5.6, "centre_eV": -2.68, "lower_mark_eV": -5.2, "upper_mark_eV": -0.9}, "Fe 3d": {"electrons_per_atom": 6.7, "centre_eV": -2.55, "lower_mark_eV": -4.1, "upper_mark_eV": -0.6}, "N 2p": {"electrons_per_atom": 4.3, "centre_eV": -6.09, "lower_mark_eV": -7.6, "upper_mark_eV": -2.5}}, "states_at_the_fermi_level_per_eV_per_atom": 0.65, "mean_states_per_eV_per_atom_in_ranges_from_the_fermi_level": {"−1.5 to 0 eV": 0.79, "−0.3 to 0 eV": 0.65, "0 to 0.3 eV": 0.67, "0 to 1.5 eV": 0.72}, "shares_at_the_fermi_level_percent": {"Fe 3d": 31, "Mn 3d": 27, "Cr 3d": 24, "N 2p": 4, "the rest": 14}, "states_at_the_fermi_level_per_eV_per_atom_of_its_element": {"Cr 3d": 0.79, "Mn 3d": 0.43, "Fe 3d": 1.01, "N 2p": 0.13}}, "ground_state": {"method": "r²SCAN", "program": "our DFT code", "energy_above_hull_meV_per_atom": 136, "magnetic_order": "ferrimagnetic"}, "notes_on_the_results": {"notes": ["Within 1.5 eV of the Fermi level the density of states, per eV and atom and averaged over about 0.1 eV, is highest (1.05) at the lower end of that range. Within 1.5 eV of the Fermi level it is lowest (0.46) at +0.55 eV."]}, "run_times": {"this_property": ["Our DFT code, r²SCAN single point with density of states (5 atoms, 9×9×9 k-mesh, 17×17×17 k-mesh for the density of states, spin-polarised): 18 s on 16 vCPUs (AMD EPYC)."]}}